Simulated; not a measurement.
{"formula": "HfTiCu2Si4", "space_group": "P4mm", "property": "surface energy and work function", "of": {"face": "(1 1 2)", "terminations": ["Si, with TiCu2 at 0.31 Å beneath it as cut", "Si, with HfSi2 at 0.20 Å beneath it as cut"]}, "method": {"name": "r²SCAN on a slab", "program": "dft", "known_error": "In our r²SCAN tests, work functions were 0.2 eV too low on average and up to 0.7 (37 faces of 16 crystals), and five elements' mean surface energies within 21% of measurement; compounds' are untested."}, "notes": ["The surface stress is rough: in our test on one face of a metal, it went from 0.8 to 1.9 N/m with the mesh and the thickness.", "The cut breaks 7.7 Cu–Si (2.38 to 2.40 Å), 7.7 Hf–Si (2.71 to 2.79 Å), 7.7 Ti–Si (2.64 to 2.66 Å), 3.9 Cu–Cu (2.56 Å), 3.9 Hf–Cu (3.04 Å), 3.9 Si–Si (2.56 Å) and 3.9 Ti–Cu (2.88 Å) bonds per nm², for the two new faces together.", "The slab's two sides differ, so its energy and stress are their means, and any pair of numbers is in the order of the terminations.", "The slab is bare and stoichiometric. A learned potential (PET-OMat) chose its cut and starting positions, from which r²SCAN relaxed it, with its middle held. A reconstruction may have been missed, and no other thickness was tried.", "The values leave out spin–orbit coupling."], "values": {"mean_surface_energy_J_per_m2": 1.8, "work_function_eV": [4.65, 4.4], "mean_tensile_surface_stress_averaged_over_directions_N_per_m": 2.1, "outer_atoms_move_out_from_slab_middle_A": [{"Si": 0.15}, {"Si": -0.02}]}, "structure": {"cell": {"a": 3.617, "c": 8.756}, "sites": [["Hf", "1a", 0, 0, 0], ["Ti", "1b", 0.5, 0.5, 0.4655], ["Cu", "2c", 0.5, 0, 0.7212], ["Si", "1a", 0, 0, 0.5408], ["Si", "1b", 0.5, 0.5, 0.8981], ["Si", "2c", 0.5, 0, 0.2421]], "relaxed_in": "r²SCAN", "starting_structure": "a calculated one from the Open Quantum Materials Database", "slab": {"atoms": 40, "thickness_A": 11.0, "surface_cell": {"a": 5.12, "b": 10.14, "gamma": 90.0}}}, "ground_state": {"method": "r²SCAN", "program": "dft", "energy_above_hull_meV_per_atom": 14, "magnetic_order": "none"}, "run_times": {"this_property": ["The learned potential PET-OMat, first guess at the structure, which DFT may not use (8 atoms): 7 s on 4 vCPUs (AMD EPYC).", "The learned potential PET-OMat, screening and relaxations of candidate slabs, 3 runs (at most 112 atoms): from 22 s (1 face) to 3.0 min (12 faces) on 16 vCPUs, summing to 4.0 min.", "r²SCAN relaxation in a fixed cell, 4 runs (cell with vacuum): from 11 s (16 atoms, 100 k-points, 5 steps) to 1.9 min (40 atoms, 32 k-points, 6 steps) on 16 vCPUs (Intel Xeon), summing to 3.4 min.", "r²SCAN single point, 2 runs (cell with vacuum): 2.0 min (24 atoms, 105 k-points) and 2.4 min (40 atoms, 66 k-points) on 16 vCPUs (Intel Xeon).", "r²SCAN single point, 5 runs: from 38 s (8 atoms, 1,800 k-points) to 3.0 min (8 atoms, 1,980 k-points) on 4 vCPUs (Intel Xeon), summing to 6.4 min.", "Together these used 3.6 vCPU-hours.", "These runs were for 4 cuts of its faces together."]}}